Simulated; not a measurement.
{"material": "amorphous SiO₂/largely crystalline HfO₂ with an oxide layer of 50% Gd and 50% Ti", "family": "dipole layers between amorphous silica and largely crystalline hafnia", "design": {"dopant": "Gd", "codopant": "Ti", "share": 50}, "added_cations_1e14_per_cm2": {"Gd": 3.63, "Ti": 3.63}, "method": "Learned potentials made this structure. NEP89 quenched the two films, and PET-MAD relaxed them, and then, with every mass set to 25 u, melted the middle of the stack at 5000 K, held it at 3200 K for 4.5 ps, cooled it to 1400 K in 9 ps and then to 100 K, and relaxed it. r²SCAN in VASP at 420 eV (PAW, Γ point, dipole correction) then relaxed it for up to 12 steps, towards 0.12 eV/Å. Atoms tagged 0 stayed where the potentials put them, and those tagged 2 moved as one body. A threshold shift is the vacuum step of a blank, which is the same stack with a layer of HfO₂, less this stack's. The learned potential is poor for open 4f shells, so it melted Y in place of Gd, and only the DFT relaxation tells the two apart. There Gd is trivalent, with its 4f electrons held in the core, so their levels are left out of the gap. Our DFT code has no PAW file of Eu, Gd or Yb with 4f in the core, so VASP calculated these cells. The undoped ones are our DFT code's.", "check_against_measurements": "This method missed its check: for six elements, differences between mean shifts were 0.32 V off, where 0.25 was allowed and predicting no change gives 0.44. That supports a large change's direction, and not its size. The other quantities are unchecked. Measured with Gd alone, in other stacks: about −0.35 V from a cap of unknown dose, though +0.11 V without the gate's silicon overlayer (Caraveo-Frescas et al., Applied Physics Letters, 2012). Measured with Ti alone, in other stacks: about +0.25 V for 1 nm of its oxide (Maeng et al., Applied Physics Letters 96, 082905, 2010).", "limits": "There is no silicon channel, gate metal or fixed charge, and the layer was put at the interface by hand. The potentials have no explicit long-range electrostatics. PET-MAD's energies favour large dipoles more than r²SCAN's do, so it probably exaggerates differences between layers. The slab's free faces can set its gap. The melt's height is fixed by an assumed volume for each oxide, which the added thickness mostly repeats.", "note": "This is one small glass. Its step scatters from glass to glass by 0.6 to 1.2 V, depending on the layer, so only the mean of many is a prediction. A state's shares are of its weight inside VASP's PAW spheres, and another division would give other shares.", "zero_of_the_shifts": "The blank only adds HfO₂ to HfO₂, which should shift nothing, yet its vacuum step lies 0.26 ± 0.05 V from that of the stack with no layer, for an unknown cause. So the zero of these shifts is unsure by about that much, and those from the blank were mostly more negative than the measured ones.", "threshold_shift_of_all_cells_V": {"mean": -0.309, "standard_error": 0.072, "cells": 126, "mean_from_the_stack_with_no_layer": -0.04}, "r2SCAN": {"vacuum_step_hafnia_less_silica_eV": -0.811, "slab_gap_eV": 3.375, "highest_filled_state_shares": {"O": 0.92, "Si": 0.0, "Hf": 0.03, "Ti": 0.02, "Gd": 0.03}, "lowest_empty_state_shares": {"O": 0.09, "Si": 0.0, "Hf": 0.03, "Ti": 0.87, "Gd": 0.0}, "threshold_shift_V": 0.015, "largest_force_left_eV_per_angstrom": 0.811, "dopants": {"Gd": {"effective_coordination_number": 4.63, "oxygen_bond_angstrom": 2.266, "share_of_its_oxygens_on_Si": 0.31, "share_of_its_oxygens_on_Hf": 0.38}, "Ti": {"effective_coordination_number": 3.91, "oxygen_bond_angstrom": 1.84, "share_of_its_oxygens_on_Si": 0.08, "share_of_its_oxygens_on_Hf": 0.54}}, "Si_O_Si_bridges": 46, "oxygens_on_one_Si": 4, "O_O_bonds": 0}, "structure_from_the_learned_potentials": {"cell_angstrom": [10.5, 10.5, 29.0], "elements": "O Si O O Si O O O Si O O O Si Si O O Si O O Si Si Si O O O O O O O Si Si O O Si O Si Si O Si O O O O O O O Si O O Si O Si O Si O Si O O O Si O O O Si O O Si Si O O O O O O Hf O O Hf O Hf O Hf O O Hf O O O O O O Hf O O Hf Hf O O Hf O Hf O O O O O O Hf Hf Hf O Hf O Hf Hf O Hf O O O O Hf O O O Hf Hf O O Hf O O O Hf O O Hf O O O Hf O O O O Ti O O O O O Ti O Gd O O Gd Gd O Ti Gd O O O Ti O", "tags": "1110100111100111100000000110110111001101000010001111101001101001000010112221222212112121221121211111221121111122211211221122122112221211122212211111111111111111111111", "positions_angstrom": [[0.438, 8.616, 12.304], [9.762, 9.697, 11.899], [5.978, 6.163, 9.093], [5.727, 4.44, 7.273], [4.432, 8.511, 11.53], [9.86, 3.636, 5.874], [4.069, 10.345, 7.612], [7.693, 7.854, 10.562], [0.992, 1.642, 11.7], [6.834, 3.746, 9.556], [5.762, 8.094, 12.388], [3.89, 1.062, 5.27], [5.192, 7.603, 6.058], [6.313, 2.062, 12.527], [0.82, 4.91, 10.07], [3.205, 5.782, 9.119], [1.602, 6.09, 9.242], [2.062, 2.992, 5.622], [9.553, 6.292, 6.032], [6.739, 4.906, 8.431], [4.602, 10.347, 6.067], [10.162, 10.208, 6.499], [0.714, 2.523, 7.81], [4.682, 3.587, 5.185], [3.867, 2.398, 7.528], [7.076, 3.197, 13.35], [2.398, 1.059, 12.2], [0.279, 1.008, 5.702], [8.742, 2.009, 9.096], [8.516, 8.66, 9.376], [3.622, 2.554, 5.908], [1.458, 7.43, 10.175], [4.787, 2.264, 11.893], [7.421, 7.994, 12.201], [6.201, 0.14, 6.234], [4.479, 6.776, 8.901], [1.547, 7.526, 11.802], [0.738, 1.541, 10.129], [4.22, 1.172, 8.554], [3.355, 1.238, 9.873], [7.399, 4.626, 5.297], [4.439, 8.884, 5.36], [8.222, 4.952, 7.744], [5.248, 6.187, 5.263], [5.851, 1.391, 8.978], [1.017, 6.368, 7.739], [5.783, 4.693, 5.681], [9.318, 7.638, 8.367], [1.248, 6.015, 12.383], [0.395, 4.761, 11.666], [4.471, 10.111, 11.526], [3.815, 1.067, 11.422], [10.282, 0.716, 12.324], [8.778, 4.847, 6.198], [8.333, 9.34, 12.584], [7.301, 9.563, 6.737], [8.658, 9.953, 5.958], [0.868, 3.202, 12.157], [3.06, 7.967, 12.258], [10.303, 7.266, 7.123], [7.243, 1.678, 11.21], [10.142, 0.188, 8.054], [4.367, 7.405, 7.428], [7.173, 2.156, 9.65], [7.586, 9.566, 8.34], [0.325, 8.695, 6.469], [10.347, 1.604, 8.821], [0.586, 2.57, 6.194], [9.42, 4.734, 12.203], [6.732, 8.081, 6.335], [9.517, 9.592, 10.289], [4.432, 7.947, 10.024], [8.732, 9.47, 21.8], [5.233, 6.747, 21.999], [1.734, 8.221, 23.385], [6.951, 8.05, 19.84], [3.475, 1.825, 23.809], [10.48, 0.385, 22.279], [5.226, 4.218, 21.803], [10.48, 5.634, 22.286], [3.806, 3.899, 15.639], [5.235, 8.22, 23.39], [3.502, 1.25, 16.404], [3.416, 2.843, 19.93], [6.981, 0.383, 22.286], [1.747, 5.364, 18.041], [6.979, 1.823, 23.814], [4.98, 2.781, 17.971], [10.483, 9.516, 23.752], [1.731, 6.746, 21.997], [8.82, 5.313, 18.161], [8.724, 3.946, 19.66], [1.729, 1.497, 21.993], [1.446, 2.172, 14.807], [8.727, 2.97, 23.39], [1.737, 9.255, 19.712], [3.435, 5.39, 20.087], [7.073, 6.362, 16.263], [7.022, 1.359, 18.366], [5.217, 5.417, 18.227], [1.727, 2.969, 23.386], [6.986, 9.516, 23.762], [0.238, 6.846, 16.108], [9.981, 4.3, 15.129], [3.482, 7.077, 23.809], [6.871, 2.832, 19.776], [5.206, 0.216, 18.315], [3.45, 1.34, 18.555], [10.37, 1.351, 18.444], [3.572, 6.625, 18.336], [10.479, 1.822, 23.81], [3.481, 5.634, 22.284], [8.732, 6.747, 21.998], [7.063, 6.576, 18.346], [1.695, 4.005, 19.648], [8.73, 1.5, 21.997], [10.43, 6.646, 18.419], [0.035, 8.071, 19.882], [3.485, 9.519, 23.761], [10.484, 7.074, 23.813], [8.629, 0.08, 18.249], [8.703, 9.186, 19.682], [5.238, 9.468, 21.804], [5.231, 1.496, 22.0], [7.005, 5.337, 20.092], [8.734, 8.22, 23.387], [6.98, 5.632, 22.287], [0.024, 5.388, 20.095], [3.512, 8.082, 19.745], [3.48, 0.383, 22.283], [6.97, 4.265, 23.764], [1.737, 9.468, 21.8], [3.336, 6.989, 16.151], [5.227, 2.971, 23.389], [6.975, 0.087, 20.151], [1.838, 9.452, 15.259], [5.284, 9.229, 19.657], [8.721, 4.22, 21.806], [6.984, 7.073, 23.815], [1.727, 4.218, 21.803], [5.183, 4.032, 19.694], [10.472, 4.265, 23.76], [3.476, 4.268, 23.761], [5.304, 7.898, 17.858], [0.029, 0.844, 16.532], [7.164, 0.464, 14.95], [1.64, 2.709, 17.909], [8.766, 7.809, 18.114], [6.852, 9.27, 15.483], [1.697, 7.972, 17.978], [6.025, 0.818, 13.551], [1.626, 0.751, 15.837], [8.738, 1.01, 14.534], [9.269, 2.908, 13.624], [3.461, 0.074, 20.188], [1.807, 0.14, 18.23], [1.526, 4.004, 15.997], [8.87, 6.146, 15.01], [6.552, 1.675, 16.299], [1.75, 7.901, 16.129], [5.569, 7.678, 15.586], [7.816, 6.93, 13.316], [8.738, 2.57, 18.142], [0.01, 2.86, 19.924], [4.769, 2.544, 16.147], [10.483, 0.084, 20.114]]}, "structure_after_r2SCAN": {"cell_angstrom": [10.5, 10.5, 29.0], "elements": "O Si O O Si O O O Si O O O Si Si O O Si O O Si Si Si O O O O O O O Si Si O O Si O Si Si O Si O O O O O O O Si O O Si O Si O Si O Si O O O Si O O O Si O O Si Si O O O O O O Hf O O Hf O Hf O Hf O O Hf O O O O O O Hf O O Hf Hf O O Hf O Hf O O O O O O Hf Hf Hf O Hf O Hf Hf O Hf O O O O Hf O O O Hf Hf O O Hf O O O Hf O O Hf O O O Hf O O O O Ti O O O O O Ti O Gd O O Gd Gd O Ti Gd O O O Ti O", "tags": "1110100111100111100000000110110111001101000010001111101001101001000010112221222212112121221121211111221121111122211211221122122112221211122212211111111111111111111111", "positions_angstrom": [[0.384, 8.512, 12.267], [9.726, 9.589, 11.854], [5.962, 6.15, 9.098], [5.727, 4.44, 7.273], [4.393, 8.569, 11.463], [9.86, 3.636, 5.874], [4.069, 10.345, 7.612], [7.607, 7.832, 10.413], [1.02, 1.574, 11.693], [6.838, 3.757, 9.565], [5.701, 8.033, 12.254], [3.89, 1.062, 5.27], [5.192, 7.603, 6.058], [6.108, 2.423, 12.594], [0.804, 4.888, 10.052], [3.214, 5.764, 9.115], [1.605, 6.059, 9.228], [2.062, 2.992, 5.622], [9.553, 6.292, 6.032], [6.739, 4.906, 8.431], [4.602, 10.347, 6.067], [10.162, 10.208, 6.499], [0.714, 2.523, 7.81], [4.682, 3.587, 5.185], [3.867, 2.398, 7.528], [6.97, 3.528, 13.382], [2.436, 1.023, 12.193], [0.279, 1.008, 5.702], [8.732, 1.966, 9.214], [8.503, 8.651, 9.335], [3.622, 2.554, 5.908], [1.451, 7.396, 10.156], [4.698, 2.477, 11.696], [7.345, 7.908, 12.036], [6.201, 0.14, 6.234], [4.479, 6.776, 8.901], [1.531, 7.48, 11.775], [0.749, 1.503, 10.119], [4.22, 1.172, 8.554], [3.327, 1.19, 9.85], [7.399, 4.626, 5.297], [4.439, 8.884, 5.36], [8.222, 4.952, 7.744], [5.248, 6.187, 5.263], [5.842, 1.391, 9.052], [1.017, 6.368, 7.739], [5.783, 4.693, 5.681], [9.318, 7.638, 8.367], [1.26, 5.962, 12.364], [0.397, 4.697, 11.65], [4.542, 10.179, 11.551], [3.836, 1.128, 11.392], [10.294, 0.598, 12.26], [8.778, 4.847, 6.198], [8.279, 9.209, 12.469], [7.301, 9.563, 6.737], [8.658, 9.953, 5.958], [0.921, 3.154, 12.088], [3.03, 8.012, 12.223], [10.303, 7.266, 7.123], [7.14, 1.846, 11.384], [10.142, 0.188, 8.054], [4.367, 7.405, 7.428], [7.15, 2.172, 9.749], [7.586, 9.566, 8.34], [0.325, 8.695, 6.469], [10.347, 1.604, 8.821], [0.586, 2.57, 6.194], [9.422, 4.606, 12.199], [6.732, 8.081, 6.335], [9.519, 9.548, 10.245], [4.363, 8.008, 9.958], [8.137, 9.258, 21.332], [4.638, 6.535, 21.532], [1.138, 8.009, 22.917], [6.316, 7.856, 19.359], [2.879, 1.614, 23.341], [9.884, 0.173, 21.811], [4.631, 4.006, 21.335], [9.884, 5.422, 21.818], [3.578, 3.595, 15.027], [4.64, 8.009, 22.922], [3.009, 1.014, 15.943], [2.861, 2.651, 19.474], [6.385, 0.171, 21.818], [1.179, 5.14, 17.635], [6.383, 1.611, 23.346], [4.466, 2.538, 17.508], [9.888, 9.304, 23.284], [1.135, 6.535, 21.53], [8.181, 5.102, 17.679], [8.144, 3.78, 19.223], [1.134, 1.285, 21.525], [0.987, 1.89, 14.424], [8.132, 2.758, 22.922], [1.134, 9.072, 19.233], [2.846, 5.187, 19.649], [6.408, 6.181, 15.85], [6.434, 1.158, 18.1], [4.59, 5.222, 17.784], [1.132, 2.757, 22.919], [6.391, 9.305, 23.295], [-0.503, 6.615, 15.732], [9.707, 3.876, 15.064], [2.887, 6.865, 23.341], [6.287, 2.667, 19.435], [4.643, 0.001, 17.916], [2.916, 1.164, 18.09], [9.764, 1.157, 18.018], [2.943, 6.411, 17.935], [9.884, 1.61, 23.342], [2.885, 5.422, 21.816], [8.136, 6.536, 21.53], [6.438, 6.374, 17.899], [1.129, 3.786, 19.218], [8.134, 1.288, 21.529], [9.791, 6.431, 17.95], [-0.554, 7.88, 19.399], [2.89, 9.307, 23.293], [9.889, 6.863, 23.346], [8.062, -0.125, 17.854], [8.105, 8.954, 19.241], [4.643, 9.256, 21.336], [4.635, 1.284, 21.532], [6.414, 5.151, 19.626], [8.138, 8.009, 22.919], [6.384, 5.42, 21.82], [-0.603, 5.178, 19.628], [2.878, 7.889, 19.316], [2.884, 0.171, 21.815], [6.375, 4.053, 23.296], [1.141, 9.256, 21.332], [2.635, 6.589, 15.718], [4.632, 2.759, 22.921], [6.389, -0.153, 19.741], [1.252, 9.196, 14.933], [4.65, 9.007, 19.217], [8.126, 4.008, 21.338], [6.389, 6.861, 23.347], [1.132, 4.006, 21.336], [4.6, 3.814, 19.216], [9.877, 4.053, 23.292], [2.88, 4.056, 23.293], [4.619, 7.701, 17.41], [-0.583, 0.689, 16.091], [6.639, 0.313, 14.713], [1.164, 2.467, 17.491], [8.139, 7.59, 17.711], [6.063, 9.14, 14.942], [1.088, 7.749, 17.52], [5.379, 1.414, 13.763], [1.09, 0.469, 15.543], [8.15, 0.792, 14.017], [9.253, 2.552, 13.442], [2.844, -0.113, 19.72], [1.262, -0.07, 17.708], [1.31, 3.796, 15.639], [8.148, 5.402, 14.619], [6.197, 1.42, 16.104], [1.062, 7.566, 15.677], [4.86, 7.441, 15.16], [7.752, 6.728, 12.969], [8.141, 2.355, 17.797], [-0.548, 2.667, 19.452], [4.397, 2.17, 15.561], [9.931, -0.111, 19.653]]}, "run_times": ["melt and quench of 2 cells with the learned potential PET-MAD, 64 runs (166 atoms): 3,699 to 5,642 s each on 4 vCPUs (AMD EPYC).", "r²SCAN relaxation in VASP, 128 runs (166 atoms): 1,316 to 18,866 s each on 16 vCPUs (AMD EPYC, Intel Xeon).", "HSE06 single point in VASP, 4 runs (166 atoms): 1,279 to 2,992 s each on 16 vCPUs (AMD EPYC, Intel Xeon)."]}